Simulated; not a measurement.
{"material": "amorphous Ca₀.₆Hf₀.₄O₁.₄ on 4H-SiC", "family": "amorphous insulators on GaN and silicon carbide", "design": {"channel": "4H-SiC", "host": "Ca", "guest": "Hf", "share": 0.4, "nitrogen": 0}, "what": "one periodic stack of amorphous Ca₀.₆Hf₀.₄O₁.₄ and 4H-SiC(0001), with two interfaces", "formula": "Ca24Hf16C120H24O68Si120", "method": "Quenched from the melt with the learned potential PET-MAD, and partly relaxed in r²SCAN with the channel's inner planes held. The barriers use this stack's line-up, HSE06 edges for the channel, and dielectric-dependent PBE0 edges for the vibrating glass. The channel is two mirrored halves, whose backs are capped with hydrogen and face each other across a gap.", "check_against_measurements": {"summary": "Barriers for holes were compared with 18 photoemission values from three groups, mostly of simple oxides on GaN. A change of insulator within one group's values was 0.63 eV off, against 1.03 eV for predicting no change, but among the metal oxides alone it was hardly better than predicting no change. Barriers for electrons failed the same check (1.6 eV off, no better than no change), and oxynitrides, the interface's own dipole and the other properties are unchecked.", "properties": {"barrier for holes": {"bar": "missed, with an error in a change of 0.63 eV, where 0.5 was allowed and predicting no change gives 1.03", "least_change_taken_as_resolved": "0.65 eV"}}, "failed": {"barrier for electrons": "an error in a change of 1.63 eV, against a bar of 0.50 and 1.60 for predicting no change"}}, "known_limit": "Against 12 measured cases on GaN and SiC, ten of this method's conduction edges were within about 0.8 eV, as often high as low. MgO's was about 3 eV too low, and that of an oxide of Al and Ti 1.5 eV too high. So a change in the barrier for electrons between insulators was no better than predicting none.", "caveats": ["By our own rule, a cell is partly crystallised if its cations' strongest Bragg peak is over half a perfect crystal's. Glassy ones have 0.15 to 0.4 of it, and some lie between.", "The hybrid's gaps of these glasses can miss those of real films by about 2 eV either way. Silica's is 9.9 eV against a measured 8.9 (Afanas'ev and Stesmans, 2000), and MgO's barriers on GaN are 2.3 eV for holes and 0.1 for electrons, against a measured 1.2 and 2.8 (Supardan and colleagues, 2019)."], "quench_ps": 13.8, "partly_crystallised": false, "strongest_bragg_peak_of_the_cations": 0.345, "barriers_ev": {"electrons": -0.645, "holes": 3.464}, "r2scan_gap_at_one_k_point_ev": 0.604, "largest_force_left_ev_angstrom": 0.35, "structure_from_learned_potential": {"lattice_angstrom": [[9.228, 5.328, 0.0], [-9.228, 5.328, 0.0], [0.0, 0.0, 50.74]], "sites_fractional": [["Si", 0.9978, 0.4943, 0.5403], ["Si", 0.1631, 0.8322, 0.5412], ["Si", 0.9938, 0.9988, 0.5395], ["Si", 0.1666, 0.3331, 0.5397], ["Si", 0.3327, 0.6712, 0.54], ["Si", 0.3266, 0.162, 0.5414], ["Si", 0.5046, 0.5028, 0.5409], ["Si", 0.6626, 0.8332, 0.5398], ["Si", 0.4986, 0.9995, 0.5395], ["Si", 0.6666, 0.3282, 0.5419], ["Si", 0.8325, 0.6655, 0.54], ["Si", 0.8321, 0.1646, 0.5397], ["C", 0.1623, 0.6658, 0.5284], ["C", 0.3296, 0.9979, 0.5283], ["C", 0.1641, 0.1654, 0.5278], ["C", 0.3346, 0.5016, 0.5285], ["C", 0.4975, 0.834, 0.5268], ["C", 0.4979, 0.3301, 0.5295], ["C", 0.6671, 0.6669, 0.5273], ["C", 0.8306, 0.9995, 0.5272], ["C", 0.6665, 0.1652, 0.5275], ["C", 0.8315, 0.4966, 0.5284], ["C", 0.9993, 0.8338, 0.5279], ["C", 0.9994, 0.3307, 0.5273], ["Si", 0.1656, 0.6669, 0.4908], ["Si", 0.3323, 0.9995, 0.4908], ["Si", 0.1664, 0.1665, 0.4906], ["Si", 0.3339, 0.5005, 0.4909], ["Si", 0.4996, 0.8334, 0.4903], ["Si", 0.4997, 0.3326, 0.4914], ["Si", 0.6665, 0.6665, 0.4906], ["Si", 0.8328, 1.0, 0.4903], ["Si", 0.6668, 0.1666, 0.4905], ["Si", 0.8326, 0.499, 0.491], ["Si", 0.0001, 0.8334, 0.4906], ["Si", 0.9997, 0.3328, 0.4903], ["C", 0.1667, 0.5, 0.4782], ["C", 0.3333, 0.8333, 0.4782], ["C", 0.1667, 1.0, 0.4782], ["C", 0.3333, 0.3333, 0.4782], ["C", 0.5, 0.6667, 0.4782], ["C", 0.5, 0.1667, 0.4782], ["C", 0.6667, 0.5, 0.4782], ["C", 0.8333, 0.8333, 0.4782], ["C", 0.6667, 1.0, 0.4782], ["C", 0.8333, 0.3333, 0.4782], ["C", 0.0, 0.6667, 0.4782], ["C", 0.0, 0.1667, 0.4782], ["Si", 0.1667, 0.5, 0.4408], ["Si", 0.3333, 0.8333, 0.4408], ["Si", 0.1667, 1.0, 0.4408], ["Si", 0.3333, 0.3333, 0.4408], ["Si", 0.5, 0.6667, 0.4408], ["Si", 0.5, 0.1667, 0.4408], ["Si", 0.6667, 0.5, 0.4408], ["Si", 0.8333, 0.8333, 0.4408], ["Si", 0.6667, 1.0, 0.4408], ["Si", 0.8333, 0.3333, 0.4408], ["Si", 0.0, 0.6667, 0.4408], ["Si", 0.0, 0.1667, 0.4408], ["C", 0.1667, 0.6667, 0.4284], ["C", 0.3333, 0.0, 0.4284], ["C", 0.1667, 0.1667, 0.4284], ["C", 0.3333, 0.5, 0.4284], ["C", 0.5, 0.8333, 0.4284], ["C", 0.5, 0.3333, 0.4284], ["C", 0.6667, 0.6667, 0.4284], ["C", 0.8333, 0.0, 0.4284], ["C", 0.6667, 0.1667, 0.4284], ["C", 0.8333, 0.5, 0.4284], ["C", 0.0, 0.8333, 0.4284], ["C", 0.0, 0.3333, 0.4284], ["Si", 0.1667, 0.6667, 0.3912], ["Si", 0.3333, 0.0, 0.3912], ["Si", 0.1667, 0.1667, 0.3912], ["Si", 0.3333, 0.5, 0.3912], ["Si", 0.5, 0.8333, 0.3912], ["Si", 0.5, 0.3333, 0.3912], ["Si", 0.6667, 0.6667, 0.3912], ["Si", 0.8333, 0.0, 0.3912], ["Si", 0.6667, 0.1667, 0.3912], ["Si", 0.8333, 0.5, 0.3912], ["Si", 0.0, 0.8333, 0.3912], ["Si", 0.0, 0.3333, 0.3912], ["C", 1.0, 0.5, 0.3789], ["C", 0.1667, 0.8333, 0.3789], ["C", 0.0, 0.0, 0.3789], ["C", 0.1667, 0.3333, 0.3789], ["C", 0.3333, 0.6667, 0.3789], ["C", 0.3333, 0.1667, 0.3789], ["C", 0.5, 0.5, 0.3789], ["C", 0.6667, 0.8333, 0.3789], ["C", 0.5, 1.0, 0.3789], ["C", 0.6667, 0.3333, 0.3789], ["C", 0.8333, 0.6667, 0.3789], ["C", 0.8333, 0.1667, 0.3789], ["Si", 1.0, 0.5, 0.3416], ["Si", 0.1667, 0.8333, 0.3416], ["Si", 0.0, 0.0, 0.3416], ["Si", 0.1667, 0.3333, 0.3416], ["Si", 0.3333, 0.6667, 0.3416], ["Si", 0.3333, 0.1667, 0.3416], ["Si", 0.5, 0.5, 0.3416], ["Si", 0.6667, 0.8333, 0.3416], ["Si", 0.5, 1.0, 0.3416], ["Si", 0.6667, 0.3333, 0.3416], ["Si", 0.8333, 0.6667, 0.3416], ["Si", 0.8333, 0.1667, 0.3416], ["C", 0.1667, 0.6667, 0.3292], ["C", 0.3333, 0.0, 0.3292], ["C", 0.1667, 0.1667, 0.3292], ["C", 0.3333, 0.5, 0.3292], ["C", 0.5, 0.8333, 0.3292], ["C", 0.5, 0.3333, 0.3292], ["C", 0.6667, 0.6667, 0.3292], ["C", 0.8333, 0.0, 0.3292], ["C", 0.6667, 0.1667, 0.3292], ["C", 0.8333, 0.5, 0.3292], ["C", 0.0, 0.8333, 0.3292], ["C", 0.0, 0.3333, 0.3292], ["H", 0.1667, 0.6667, 0.3081], ["H", 0.3333, 0.0, 0.3081], ["H", 0.1667, 0.1667, 0.3081], ["H", 0.3333, 0.5, 0.3081], ["H", 0.5, 0.8333, 0.3081], ["H", 0.5, 0.3333, 0.3081], ["H", 0.6667, 0.6667, 0.3081], ["H", 0.8333, 0.0, 0.3081], ["H", 0.6667, 0.1667, 0.3081], ["H", 0.8333, 0.5, 0.3081], ["H", 0.0, 0.8333, 0.3081], ["H", 0.0, 0.3333, 0.3081], ["Si", 0.0024, 0.5045, 0.0002], ["Si", 0.1684, 0.8307, 0.9988], ["Si", 0.0057, 0.0001, 0.9999], ["Si", 0.1611, 0.3333, 0.9993], ["Si", 0.3324, 0.6671, 0.0003], ["Si", 0.3357, 0.1675, 0.9993], ["Si", 0.4962, 0.4983, 0.9975], ["Si", 0.6703, 0.8346, 0.9988], ["Si", 0.4989, 0.0022, 0.0021], ["Si", 0.6664, 0.3352, 0.0006], ["Si", 0.8376, 0.6702, 0.9983], ["Si", 0.8318, 0.168, 0.9998], ["C", 0.1686, 0.6678, 0.013], ["C", 0.3317, 0.9999, 0.0125], ["C", 0.1697, 0.169, 0.012], ["C", 0.3325, 0.5003, 0.0116], ["C", 0.5025, 0.8345, 0.0119], ["C", 0.4996, 0.335, 0.012], ["C", 0.6658, 0.6663, 0.0107], ["C", 0.8353, 0.0006, 0.0115], ["C", 0.6659, 0.168, 0.013], ["C", 0.8338, 0.5019, 0.0121], ["C", 0.0032, 0.8329, 0.0122], ["C", 0.9968, 0.3344, 0.0126], ["Si", 0.1668, 0.6668, 0.0498], ["Si", 0.3323, 1.0, 0.0496], ["Si", 0.1675, 0.1672, 0.0492], ["Si", 0.3333, 0.4998, 0.049], ["Si", 0.5007, 0.8332, 0.0495], ["Si", 0.4996, 0.3339, 0.0493], ["Si", 0.6664, 0.6665, 0.0487], ["Si", 0.8337, 0.9998, 0.0492], ["Si", 0.6668, 0.1673, 0.0499], ["Si", 0.8334, 0.5006, 0.0493], ["Si", 0.0006, 0.833, 0.0492], ["Si", 0.9994, 0.3335, 0.0495], ["C", 0.1667, 0.5, 0.0619], ["C", 0.3333, 0.8333, 0.0619], ["C", 0.1667, 1.0, 0.0619], ["C", 0.3333, 0.3333, 0.0619], ["C", 0.5, 0.6667, 0.0619], ["C", 0.5, 0.1667, 0.0619], ["C", 0.6667, 0.5, 0.0619], ["C", 0.8333, 0.8333, 0.0619], ["C", 0.6667, 1.0, 0.0619], ["C", 0.8333, 0.3333, 0.0619], ["C", 0.0, 0.6667, 0.0619], ["C", 0.0, 0.1667, 0.0619], ["Si", 0.1667, 0.5, 0.0992], ["Si", 0.3333, 0.8333, 0.0992], ["Si", 0.1667, 1.0, 0.0992], ["Si", 0.3333, 0.3333, 0.0992], ["Si", 0.5, 0.6667, 0.0992], ["Si", 0.5, 0.1667, 0.0992], ["Si", 0.6667, 0.5, 0.0992], ["Si", 0.8333, 0.8333, 0.0992], ["Si", 0.6667, 1.0, 0.0992], ["Si", 0.8333, 0.3333, 0.0992], ["Si", 0.0, 0.6667, 0.0992], ["Si", 0.0, 0.1667, 0.0992], ["C", 0.1667, 0.6667, 0.1117], ["C", 0.3333, 0.0, 0.1117], ["C", 0.1667, 0.1667, 0.1117], ["C", 0.3333, 0.5, 0.1117], ["C", 0.5, 0.8333, 0.1117], ["C", 0.5, 0.3333, 0.1117], ["C", 0.6667, 0.6667, 0.1117], ["C", 0.8333, 0.0, 0.1117], ["C", 0.6667, 0.1667, 0.1117], ["C", 0.8333, 0.5, 0.1117], ["C", 0.0, 0.8333, 0.1117], ["C", 0.0, 0.3333, 0.1117], ["Si", 0.1667, 0.6667, 0.1489], ["Si", 0.3333, 0.0, 0.1489], ["Si", 0.1667, 0.1667, 0.1489], ["Si", 0.3333, 0.5, 0.1489], ["Si", 0.5, 0.8333, 0.1489], ["Si", 0.5, 0.3333, 0.1489], ["Si", 0.6667, 0.6667, 0.1489], ["Si", 0.8333, 0.0, 0.1489], ["Si", 0.6667, 0.1667, 0.1489], ["Si", 0.8333, 0.5, 0.1489], ["Si", 0.0, 0.8333, 0.1489], ["Si", 0.0, 0.3333, 0.1489], ["C", 1.0, 0.5, 0.1612], ["C", 0.1667, 0.8333, 0.1612], ["C", 0.0, 0.0, 0.1612], ["C", 0.1667, 0.3333, 0.1612], ["C", 0.3333, 0.6667, 0.1612], ["C", 0.3333, 0.1667, 0.1612], ["C", 0.5, 0.5, 0.1612], ["C", 0.6667, 0.8333, 0.1612], ["C", 0.5, 1.0, 0.1612], ["C", 0.6667, 0.3333, 0.1612], ["C", 0.8333, 0.6667, 0.1612], ["C", 0.8333, 0.1667, 0.1612], ["Si", 1.0, 0.5, 0.1985], ["Si", 0.1667, 0.8333, 0.1985], ["Si", 0.0, 0.0, 0.1985], ["Si", 0.1667, 0.3333, 0.1985], ["Si", 0.3333, 0.6667, 0.1985], ["Si", 0.3333, 0.1667, 0.1985], ["Si", 0.5, 0.5, 0.1985], ["Si", 0.6667, 0.8333, 0.1985], ["Si", 0.5, 1.0, 0.1985], ["Si", 0.6667, 0.3333, 0.1985], ["Si", 0.8333, 0.6667, 0.1985], ["Si", 0.8333, 0.1667, 0.1985], ["C", 0.1667, 0.6667, 0.2109], ["C", 0.3333, 0.0, 0.2109], ["C", 0.1667, 0.1667, 0.2109], ["C", 0.3333, 0.5, 0.2109], ["C", 0.5, 0.8333, 0.2109], ["C", 0.5, 0.3333, 0.2109], ["C", 0.6667, 0.6667, 0.2109], ["C", 0.8333, 0.0, 0.2109], ["C", 0.6667, 0.1667, 0.2109], ["C", 0.8333, 0.5, 0.2109], ["C", 0.0, 0.8333, 0.2109], ["C", 0.0, 0.3333, 0.2109], ["H", 0.1667, 0.6667, 0.232], ["H", 0.3333, 0.0, 0.232], ["H", 0.1667, 0.1667, 0.232], ["H", 0.3333, 0.5, 0.232], ["H", 0.5, 0.8333, 0.232], ["H", 0.5, 0.3333, 0.232], ["H", 0.6667, 0.6667, 0.232], ["H", 0.8333, 0.0, 0.232], ["H", 0.6667, 0.1667, 0.232], ["H", 0.8333, 0.5, 0.232], ["H", 0.0, 0.8333, 0.232], ["H", 0.0, 0.3333, 0.232], ["Ca", 0.5469, 0.8547, 0.6581], ["Hf", 0.1225, 0.9841, 0.5959], ["O", 0.6734, 0.112, 0.7486], ["O", 0.1602, 0.8402, 0.5752], ["O", 0.5902, 0.9344, 0.6183], ["Ca", 0.9395, 0.5932, 0.6007], ["O", 0.466, 0.0438, 0.8559], ["O", 0.3548, 0.0948, 0.9161], ["O", 0.0688, 0.2715, 0.7335], ["Ca", 0.3536, 0.8412, 0.6015], ["O", 0.0736, 0.1527, 0.9158], ["O", 0.2713, 0.7904, 0.6454], ["O", 0.0416, 0.1885, 0.6225], ["Hf", 0.5135, 0.1613, 0.9409], ["Hf", 0.847, 0.6772, 0.653], ["O", 0.8416, 0.6699, 0.5718], ["O", 0.7196, 0.5334, 0.6255], ["O", 0.178, 0.8216, 0.9668], ["O", 0.2582, 0.3136, 0.7817], ["Hf", 0.1612, 0.649, 0.9378], ["O", 0.5835, 0.0291, 0.9212], ["O", 0.5612, 0.3785, 0.7588], ["O", 0.499, 0.0069, 0.5716], ["Ca", 0.4984, 0.5167, 0.6718], ["O", 0.0364, 0.0938, 0.6861], ["O", 0.8189, 0.1658, 0.9679], ["O", 0.0133, 0.5223, 0.9681], ["O", 0.9981, 0.4755, 0.5724], ["Hf", 0.8512, 0.9041, 0.6925], ["Ca", 0.8575, 0.0782, 0.7509], ["Hf", 0.3671, 0.2275, 0.7656], ["Ca", 0.0507, 0.3, 0.8893], ["O", 0.3369, 0.6836, 0.9676], ["Ca", 0.6787, 0.5227, 0.9425], ["O", 0.5421, 0.1732, 0.6233], ["Hf", 0.5023, 0.0835, 0.8178], ["O", 0.7369, 0.0056, 0.6835], ["O", 0.6585, 0.8384, 0.5709], ["Ca", 0.6208, 0.0886, 0.7078], ["O", 0.3481, 0.1643, 0.9665], ["Ca", 0.6752, 0.5738, 0.7327], ["O", 0.1249, 0.7708, 0.9139], ["Ca", 0.8878, 0.0451, 0.9431], ["O", 0.3779, 0.4796, 0.7147], ["O", 0.6608, 0.325, 0.9178], ["Ca", 0.8273, 0.1834, 0.8217], ["O", 0.1631, 0.3338, 0.5723], ["Ca", 0.1354, 0.9536, 0.9371], ["O", 0.9724, 0.8049, 0.6834], ["Ca", 0.1857, 0.9334, 0.6616], ["Ca", 0.7482, 0.3326, 0.7687], ["O", 0.3383, 0.2572, 0.6764], ["O", 0.9828, 0.8161, 0.6232], ["O", 0.1227, 0.5877, 0.6983], ["O", 0.3644, 0.7422, 0.9186], ["Ca", 0.6596, 0.1915, 0.8819], ["Ca", 0.4669, 0.9169, 0.7635], ["Hf", 0.5049, 0.8525, 0.9467], ["Ca", 0.9124, 0.2016, 0.6618], ["O", 0.6672, 0.3108, 0.5739], ["O", 0.2522, 0.5942, 0.7534], ["Ca", 0.3427, 0.5229, 0.5943], ["Hf", 0.0028, 0.3145, 0.5978], ["O", 0.8426, 0.6744, 0.9667], ["O", 0.3024, 0.1449, 0.5739], ["Hf", 0.6535, 0.1202, 0.5997], ["O", 0.6666, 0.8411, 0.965], ["O", 0.3748, 0.6453, 0.6742], ["O", 0.4394, 0.8492, 0.7191], ["Hf", 0.2131, 0.2638, 0.706], ["O", 0.8443, 0.5076, 0.7352], ["O", 0.1448, 0.3311, 0.9681], ["O", 0.1442, 0.5, 0.6195], ["O", 0.8363, 0.1703, 0.5727], ["O", 0.7997, 0.3002, 0.6879], ["O", 0.4868, 0.4863, 0.9651], ["O", 0.0603, 0.465, 0.9171], ["Hf", 0.174, 0.5819, 0.6566], ["O", 0.2343, 0.0888, 0.6283], ["Hf", 0.2254, 0.2607, 0.6441], ["O", 0.9888, 0.9995, 0.572], ["Ca", 0.7022, 0.3405, 0.6491], ["O", 0.7919, 0.8512, 0.7289], ["O", 0.7122, 0.7574, 0.6624], ["Ca", 0.3358, 0.9049, 0.8925], ["O", 0.0155, 0.9983, 0.9683], ["O", 0.3949, 0.425, 0.6293], ["O", 0.1531, 0.3684, 0.6693], ["O", 0.6616, 0.3298, 0.968], ["Ca", 0.2727, 0.2976, 0.9414], ["Ca", 0.863, 0.349, 0.9426], ["O", 0.5162, 0.5103, 0.5732], ["Hf", 0.1426, 0.389, 0.7655], ["O", 0.9623, 0.5616, 0.6561], ["Ca", 0.7194, 0.7321, 0.598], ["O", 0.6764, 0.2671, 0.8135], ["O", 0.2727, 0.1607, 0.7314], ["O", 0.9503, 0.2877, 0.7826], ["O", 0.859, 0.2168, 0.8638], ["O", 0.3305, 0.6849, 0.5716], ["O", 0.4937, 0.0028, 0.9691], ["Ca", 0.4993, 0.3248, 0.5991], ["O", 0.3812, 0.069, 0.7849], ["Hf", 0.3166, 0.6388, 0.7147], ["Hf", 0.8979, 0.5032, 0.699], ["O", 0.8341, 0.2732, 0.6224], ["O", 0.7242, 0.5233, 0.6846], ["O", 0.5837, 0.9724, 0.8036]]}, "structure_after_r2scan": {"lattice_angstrom": [[9.228, 5.328, 0.0], [-9.228, 5.328, 0.0], [0.0, 0.0, 50.74]], "sites_fractional": [["Si", 0.001, 0.4966, 0.5406], ["Si", 0.1658, 0.8318, 0.5399], ["Si", 0.994, 0.9984, 0.5393], ["Si", 0.1695, 0.3341, 0.5401], ["Si", 0.3318, 0.6689, 0.5395], ["Si", 0.3279, 0.1606, 0.5398], ["Si", 0.5037, 0.4954, 0.5402], ["Si", 0.6559, 0.8242, 0.54], ["Si", 0.501, 0.9996, 0.5397], ["Si", 0.6659, 0.3283, 0.5415], ["Si", 0.8312, 0.6698, 0.5404], ["Si", 0.8348, 0.1653, 0.5401], ["C", 0.163, 0.6648, 0.5278], ["C", 0.3326, 0.9974, 0.5278], ["C", 0.1638, 0.1651, 0.5279], ["C", 0.3359, 0.5007, 0.5284], ["C", 0.4967, 0.8333, 0.5269], ["C", 0.4984, 0.3264, 0.5282], ["C", 0.6649, 0.6634, 0.527], ["C", 0.8276, 0.9957, 0.5283], ["C", 0.6687, 0.1658, 0.5281], ["C", 0.8326, 0.499, 0.5295], ["C", 0.0004, 0.8344, 0.5279], ["C", 0.0011, 0.3314, 0.5278], ["Si", 0.1657, 0.6664, 0.4904], ["Si", 0.3333, 0.9993, 0.4904], ["Si", 0.1661, 0.1665, 0.4904], ["Si", 0.3342, 0.5004, 0.4908], ["Si", 0.4994, 0.8334, 0.4902], ["Si", 0.5, 0.3319, 0.4907], ["Si", 0.6661, 0.6659, 0.4904], ["Si", 0.8319, 0.999, 0.4906], ["Si", 0.6671, 0.1666, 0.4906], ["Si", 0.8329, 0.4997, 0.4912], ["Si", 0.0001, 0.8334, 0.4905], ["Si", 0.0002, 0.3329, 0.4905], ["C", 0.1667, 0.5, 0.4782], ["C", 0.3333, 0.8333, 0.4782], ["C", 0.1667, 1.0, 0.4782], ["C", 0.3333, 0.3333, 0.4782], ["C", 0.5, 0.6667, 0.4782], ["C", 0.5, 0.1667, 0.4782], ["C", 0.6667, 0.5, 0.4782], ["C", 0.8333, 0.8333, 0.4782], ["C", 0.6667, 1.0, 0.4782], ["C", 0.8333, 0.3333, 0.4782], ["C", 0.0, 0.6667, 0.4782], ["C", 0.0, 0.1667, 0.4782], ["Si", 0.1667, 0.5, 0.4408], ["Si", 0.3333, 0.8333, 0.4408], ["Si", 0.1667, 1.0, 0.4408], ["Si", 0.3333, 0.3333, 0.4408], ["Si", 0.5, 0.6667, 0.4408], ["Si", 0.5, 0.1667, 0.4408], ["Si", 0.6667, 0.5, 0.4408], ["Si", 0.8333, 0.8333, 0.4408], ["Si", 0.6667, 1.0, 0.4408], ["Si", 0.8333, 0.3333, 0.4408], ["Si", 0.0, 0.6667, 0.4408], ["Si", 0.0, 0.1667, 0.4408], ["C", 0.1667, 0.6667, 0.4284], ["C", 0.3333, 0.0, 0.4284], ["C", 0.1667, 0.1667, 0.4284], ["C", 0.3333, 0.5, 0.4284], ["C", 0.5, 0.8333, 0.4284], ["C", 0.5, 0.3333, 0.4284], ["C", 0.6667, 0.6667, 0.4284], ["C", 0.8333, 0.0, 0.4284], ["C", 0.6667, 0.1667, 0.4284], ["C", 0.8333, 0.5, 0.4284], ["C", 0.0, 0.8333, 0.4284], ["C", 0.0, 0.3333, 0.4284], ["Si", 0.1667, 0.6667, 0.3912], ["Si", 0.3333, 0.0, 0.3912], ["Si", 0.1667, 0.1667, 0.3912], ["Si", 0.3333, 0.5, 0.3912], ["Si", 0.5, 0.8333, 0.3912], ["Si", 0.5, 0.3333, 0.3912], ["Si", 0.6667, 0.6667, 0.3912], ["Si", 0.8333, 0.0, 0.3912], ["Si", 0.6667, 0.1667, 0.3912], ["Si", 0.8333, 0.5, 0.3912], ["Si", 0.0, 0.8333, 0.3912], ["Si", 0.0, 0.3333, 0.3912], ["C", 1.0, 0.5, 0.3789], ["C", 0.1667, 0.8333, 0.3789], ["C", 0.0, 0.0, 0.3789], ["C", 0.1667, 0.3333, 0.3789], ["C", 0.3333, 0.6667, 0.3789], ["C", 0.3333, 0.1667, 0.3789], ["C", 0.5, 0.5, 0.3789], ["C", 0.6667, 0.8333, 0.3789], ["C", 0.5, 1.0, 0.3789], ["C", 0.6667, 0.3333, 0.3789], ["C", 0.8333, 0.6667, 0.3789], ["C", 0.8333, 0.1667, 0.3789], ["Si", 1.0, 0.5, 0.3416], ["Si", 0.1667, 0.8333, 0.3416], ["Si", 0.0, 0.0, 0.3416], ["Si", 0.1667, 0.3333, 0.3416], ["Si", 0.3333, 0.6667, 0.3416], ["Si", 0.3333, 0.1667, 0.3416], ["Si", 0.5, 0.5, 0.3416], ["Si", 0.6667, 0.8333, 0.3416], ["Si", 0.5, 1.0, 0.3416], ["Si", 0.6667, 0.3333, 0.3416], ["Si", 0.8333, 0.6667, 0.3416], ["Si", 0.8333, 0.1667, 0.3416], ["C", 0.1667, 0.6667, 0.3292], ["C", 0.3333, 0.0, 0.3292], ["C", 0.1667, 0.1667, 0.3292], ["C", 0.3333, 0.5, 0.3292], ["C", 0.5, 0.8333, 0.3292], ["C", 0.5, 0.3333, 0.3292], ["C", 0.6667, 0.6667, 0.3292], ["C", 0.8333, 0.0, 0.3292], ["C", 0.6667, 0.1667, 0.3292], ["C", 0.8333, 0.5, 0.3292], ["C", 0.0, 0.8333, 0.3292], ["C", 0.0, 0.3333, 0.3292], ["H", 0.1667, 0.6667, 0.3081], ["H", 0.3333, 0.0, 0.3081], ["H", 0.1667, 0.1667, 0.3081], ["H", 0.3333, 0.5, 0.3081], ["H", 0.5, 0.8333, 0.3081], ["H", 0.5, 0.3333, 0.3081], ["H", 0.6667, 0.6667, 0.3081], ["H", 0.8333, 0.0, 0.3081], ["H", 0.6667, 0.1667, 0.3081], ["H", 0.8333, 0.5, 0.3081], ["H", 0.0, 0.8333, 0.3081], ["H", 0.0, 0.3333, 0.3081], ["Si", 0.003, 0.5043, 0.0006], ["Si", 0.1679, 0.8301, 0.9991], ["Si", 0.0057, 0.9996, 0.0], ["Si", 0.1608, 0.3325, 0.9996], ["Si", 0.3325, 0.6668, 0.0006], ["Si", 0.336, 0.1669, 0.9995], ["Si", 0.4961, 0.4979, 0.998], ["Si", 0.6707, 0.8342, 0.9991], ["Si", 0.4987, 0.0014, 0.0023], ["Si", 0.6664, 0.3346, 0.0008], ["Si", 0.8369, 0.6692, 0.9985], ["Si", 0.832, 0.1681, 0.0001], ["C", 0.1689, 0.6676, 0.0131], ["C", 0.3317, 0.9993, 0.0125], ["C", 0.1698, 0.1686, 0.012], ["C", 0.3322, 0.4999, 0.0116], ["C", 0.5027, 0.8343, 0.0119], ["C", 0.4998, 0.3345, 0.0121], ["C", 0.6659, 0.6659, 0.0108], ["C", 0.8357, 0.0007, 0.0115], ["C", 0.6656, 0.1673, 0.013], ["C", 0.834, 0.5013, 0.0121], ["C", 0.0026, 0.8324, 0.0122], ["C", 0.9971, 0.3343, 0.0128], ["Si", 0.1668, 0.6667, 0.0498], ["Si", 0.3322, 0.9998, 0.0496], ["Si", 0.1676, 0.1671, 0.0492], ["Si", 0.3331, 0.4997, 0.0491], ["Si", 0.5008, 0.8331, 0.0496], ["Si", 0.4996, 0.3338, 0.0493], ["Si", 0.6664, 0.6664, 0.0487], ["Si", 0.8338, 0.9998, 0.0492], ["Si", 0.6667, 0.1671, 0.0499], ["Si", 0.8334, 0.5004, 0.0493], ["Si", 0.0005, 0.8328, 0.0492], ["Si", 0.9994, 0.3335, 0.0496], ["C", 0.1667, 0.5, 0.0619], ["C", 0.3333, 0.8333, 0.0619], ["C", 0.1667, 1.0, 0.0619], ["C", 0.3333, 0.3333, 0.0619], ["C", 0.5, 0.6667, 0.0619], ["C", 0.5, 0.1667, 0.0619], ["C", 0.6667, 0.5, 0.0619], ["C", 0.8333, 0.8333, 0.0619], ["C", 0.6667, 1.0, 0.0619], ["C", 0.8333, 0.3333, 0.0619], ["C", 0.0, 0.6667, 0.0619], ["C", 0.0, 0.1667, 0.0619], ["Si", 0.1667, 0.5, 0.0992], ["Si", 0.3333, 0.8333, 0.0992], ["Si", 0.1667, 1.0, 0.0992], ["Si", 0.3333, 0.3333, 0.0992], ["Si", 0.5, 0.6667, 0.0992], ["Si", 0.5, 0.1667, 0.0992], ["Si", 0.6667, 0.5, 0.0992], ["Si", 0.8333, 0.8333, 0.0992], ["Si", 0.6667, 1.0, 0.0992], ["Si", 0.8333, 0.3333, 0.0992], ["Si", 0.0, 0.6667, 0.0992], ["Si", 0.0, 0.1667, 0.0992], ["C", 0.1667, 0.6667, 0.1117], ["C", 0.3333, 0.0, 0.1117], ["C", 0.1667, 0.1667, 0.1117], ["C", 0.3333, 0.5, 0.1117], ["C", 0.5, 0.8333, 0.1117], ["C", 0.5, 0.3333, 0.1117], ["C", 0.6667, 0.6667, 0.1117], ["C", 0.8333, 0.0, 0.1117], ["C", 0.6667, 0.1667, 0.1117], ["C", 0.8333, 0.5, 0.1117], ["C", 0.0, 0.8333, 0.1117], ["C", 0.0, 0.3333, 0.1117], ["Si", 0.1667, 0.6667, 0.1489], ["Si", 0.3333, 0.0, 0.1489], ["Si", 0.1667, 0.1667, 0.1489], ["Si", 0.3333, 0.5, 0.1489], ["Si", 0.5, 0.8333, 0.1489], ["Si", 0.5, 0.3333, 0.1489], ["Si", 0.6667, 0.6667, 0.1489], ["Si", 0.8333, 0.0, 0.1489], ["Si", 0.6667, 0.1667, 0.1489], ["Si", 0.8333, 0.5, 0.1489], ["Si", 0.0, 0.8333, 0.1489], ["Si", 0.0, 0.3333, 0.1489], ["C", 1.0, 0.5, 0.1612], ["C", 0.1667, 0.8333, 0.1612], ["C", 0.0, 0.0, 0.1612], ["C", 0.1667, 0.3333, 0.1612], ["C", 0.3333, 0.6667, 0.1612], ["C", 0.3333, 0.1667, 0.1612], ["C", 0.5, 0.5, 0.1612], ["C", 0.6667, 0.8333, 0.1612], ["C", 0.5, 1.0, 0.1612], ["C", 0.6667, 0.3333, 0.1612], ["C", 0.8333, 0.6667, 0.1612], ["C", 0.8333, 0.1667, 0.1612], ["Si", 1.0, 0.5, 0.1985], ["Si", 0.1667, 0.8333, 0.1985], ["Si", 0.0, 0.0, 0.1985], ["Si", 0.1667, 0.3333, 0.1985], ["Si", 0.3333, 0.6667, 0.1985], ["Si", 0.3333, 0.1667, 0.1985], ["Si", 0.5, 0.5, 0.1985], ["Si", 0.6667, 0.8333, 0.1985], ["Si", 0.5, 1.0, 0.1985], ["Si", 0.6667, 0.3333, 0.1985], ["Si", 0.8333, 0.6667, 0.1985], ["Si", 0.8333, 0.1667, 0.1985], ["C", 0.1667, 0.6667, 0.2109], ["C", 0.3333, 0.0, 0.2109], ["C", 0.1667, 0.1667, 0.2109], ["C", 0.3333, 0.5, 0.2109], ["C", 0.5, 0.8333, 0.2109], ["C", 0.5, 0.3333, 0.2109], ["C", 0.6667, 0.6667, 0.2109], ["C", 0.8333, 0.0, 0.2109], ["C", 0.6667, 0.1667, 0.2109], ["C", 0.8333, 0.5, 0.2109], ["C", 0.0, 0.8333, 0.2109], ["C", 0.0, 0.3333, 0.2109], ["H", 0.1667, 0.6667, 0.232], ["H", 0.3333, 0.0, 0.232], ["H", 0.1667, 0.1667, 0.232], ["H", 0.3333, 0.5, 0.232], ["H", 0.5, 0.8333, 0.232], ["H", 0.5, 0.3333, 0.232], ["H", 0.6667, 0.6667, 0.232], ["H", 0.8333, 0.0, 0.232], ["H", 0.6667, 0.1667, 0.232], ["H", 0.8333, 0.5, 0.232], ["H", 0.0, 0.8333, 0.232], ["H", 0.0, 0.3333, 0.232], ["Ca", 0.5624, 0.8635, 0.6561], ["Hf", 0.1306, 0.9808, 0.5936], ["O", 0.7156, 0.1109, 0.7485], ["O", 0.1701, 0.8422, 0.5734], ["O", 0.648, 0.9531, 0.6176], ["Ca", 0.8491, 0.5261, 0.5948], ["O", 0.4766, 0.0471, 0.855], ["O", 0.3591, 0.0914, 0.916], ["O", 0.121, 0.3187, 0.7354], ["Ca", 0.3473, 0.8353, 0.5992], ["O", 0.0783, 0.1564, 0.9158], ["O", 0.3025, 0.8031, 0.645], ["O", 0.0364, 0.1927, 0.6245], ["Hf", 0.5163, 0.1606, 0.9413], ["Hf", 0.8828, 0.6934, 0.652], ["O", 0.8342, 0.6864, 0.5722], ["O", 0.7223, 0.528, 0.6313], ["O", 0.1783, 0.8205, 0.967], ["O", 0.2963, 0.3244, 0.7823], ["Hf", 0.1637, 0.6516, 0.9386], ["O", 0.5891, 0.0291, 0.9213], ["O", 0.5875, 0.3694, 0.7568], ["O", 0.508, 0.0092, 0.5724], ["Ca", 0.5367, 0.5363, 0.668], ["O", 0.0167, 0.1086, 0.6991], ["O", 0.8191, 0.1671, 0.9681], ["O", 0.0156, 0.5226, 0.9684], ["O", 0.0048, 0.4832, 0.5732], ["Hf", 0.8588, 0.9042, 0.6922], ["Ca", 0.9128, 0.0996, 0.744], ["Hf", 0.3927, 0.2277, 0.7651], ["Ca", 0.0562, 0.3058, 0.8902], ["O", 0.3387, 0.6846, 0.9677], ["Ca", 0.6763, 0.5206, 0.9431], ["O", 0.5478, 0.1606, 0.6259], ["Hf", 0.5216, 0.0837, 0.8175], ["O", 0.7425, 0.0056, 0.6825], ["O", 0.6299, 0.8037, 0.5712], ["Ca", 0.6354, 0.0875, 0.7093], ["O", 0.3489, 0.1633, 0.9665], ["Ca", 0.6982, 0.5734, 0.732], ["O", 0.1275, 0.7724, 0.914], ["Ca", 0.8927, 0.0507, 0.9436], ["O", 0.4129, 0.4855, 0.7117], ["O", 0.6618, 0.3244, 0.9177], ["Ca", 0.8513, 0.1888, 0.8224], ["O", 0.173, 0.3401, 0.573], ["Ca", 0.1405, 0.9563, 0.9379], ["O", 0.0101, 0.8537, 0.6784], ["Ca", 0.2356, 0.9707, 0.6599], ["Ca", 0.7802, 0.3323, 0.769], ["O", 0.308, 0.2115, 0.6743], ["O", 0.9931, 0.8206, 0.6209], ["O", 0.1517, 0.5928, 0.6996], ["O", 0.3666, 0.7418, 0.9187], ["Ca", 0.6656, 0.1877, 0.8834], ["Ca", 0.5053, 0.9062, 0.7645], ["Hf", 0.5073, 0.8516, 0.9471], ["Ca", 0.923, 0.2071, 0.6637], ["O", 0.6688, 0.3163, 0.5744], ["O", 0.3124, 0.6188, 0.7552], ["Ca", 0.38, 0.5435, 0.5935], ["Hf", 0.0207, 0.3329, 0.598], ["O", 0.8407, 0.6712, 0.9668], ["O", 0.3043, 0.1404, 0.5723], ["Hf", 0.6674, 0.1255, 0.5998], ["O", 0.6684, 0.8413, 0.9652], ["O", 0.3991, 0.6506, 0.6733], ["O", 0.4645, 0.8523, 0.7187], ["Hf", 0.2317, 0.2741, 0.7059], ["O", 0.877, 0.5144, 0.7366], ["O", 0.1426, 0.3278, 0.9683], ["O", 0.1761, 0.5003, 0.6217], ["O", 0.8452, 0.175, 0.5734], ["O", 0.813, 0.3038, 0.689], ["O", 0.4861, 0.4854, 0.9655], ["O", 0.0621, 0.4672, 0.9176], ["Hf", 0.2002, 0.5956, 0.6571], ["O", 0.2446, 0.1022, 0.6245], ["Hf", 0.2306, 0.2697, 0.6425], ["O", 0.9861, 0.9972, 0.5727], ["Ca", 0.7113, 0.3393, 0.6509], ["O", 0.7967, 0.8319, 0.7273], ["O", 0.7346, 0.7651, 0.6603], ["Ca", 0.3385, 0.9039, 0.8929], ["O", 0.0163, 0.9978, 0.9683], ["O", 0.4096, 0.428, 0.6295], ["O", 0.168, 0.366, 0.6712], ["O", 0.6618, 0.3293, 0.9681], ["Ca", 0.2759, 0.3012, 0.9424], ["Ca", 0.8648, 0.3518, 0.9433], ["O", 0.5088, 0.4787, 0.572], ["Hf", 0.1878, 0.415, 0.769], ["O", 0.9924, 0.5773, 0.6586], ["Ca", 0.7769, 0.8239, 0.5997], ["O", 0.6967, 0.2661, 0.8121], ["O", 0.2925, 0.1699, 0.7313], ["O", 0.9949, 0.3191, 0.785], ["O", 0.8666, 0.219, 0.8638], ["O", 0.3238, 0.678, 0.5712], ["O", 0.4941, 0.0012, 0.9691], ["Ca", 0.4798, 0.2989, 0.5998], ["O", 0.4027, 0.0666, 0.7839], ["Hf", 0.3471, 0.6426, 0.7147], ["Hf", 0.9245, 0.5074, 0.7003], ["O", 0.8449, 0.3021, 0.6203], ["O", 0.7647, 0.5501, 0.6878], ["O", 0.6036, 0.9701, 0.8051]]}, "definitions": "The barrier for holes is the channel's valence edge less the insulator's, and that for electrons is the insulator's conduction edge less the channel's. By our own rule, the glass's valence edge passes over one filled level for every 20 anions, which in oxides usually puts it 0.2 to 0.7 eV under the highest, and with nitrogen can put it further. Its conduction edge passes over up to as many empty levels that are spread over fewer than ten atoms.", "run_times": ["r²SCAN and HSE06 on the channel's crystal (8 atoms): 8 s on 16 vCPUs (Intel Xeon).", "melt, quench and vibrations of the glass with PET-MAD, 6 runs (108 atoms): 1,564 to 2,542 s each on 4 vCPUs (AMD EPYC).", "r²SCAN relaxation of the glass in the DFT code, 6 runs (108 atoms): 190 to 633 s each on 16 vCPUs (AMD EPYC, Intel Xeon).", "levels of the glass in the DFT code, once with HSE06 and twice with dielectric-dependent PBE0, 6 runs (108 atoms): 453 to 905 s each on 16 vCPUs (AMD EPYC, Intel Xeon).", "melt and quench of the insulator on the channel with PET-MAD, 10 runs (276 atoms): 727 to 1,948 s each on 16 vCPUs (AMD EPYC, Intel Xeon).", "r²SCAN relaxation of the stack in the DFT code, 10 runs (372 atoms): 219 to 561 s each on 16 vCPUs (AMD EPYC, Intel Xeon)."]}